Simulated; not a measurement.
{"formula": "MgInBr3", "space_group": "Pnma", "property": "band gap under pressure", "method": {"name": "r²SCAN+rVV10, from cells of slightly less and more volume with the shape and atoms relaxed, at 0 K", "program": "dft", "known_error": "In our tests of r²SCAN on nine mostly stiff crystals without moments, the gap's dE/d ln V was on average 1.0 eV from the measured one and its dE/dP 7 meV per GPa, though a soft crystal's error per GPa can be many times that."}, "notes": ["The remaining notes are on the crystal's structure and ground state.", "The gap of a halide in r²SCAN+rVV10 is typically 25 to 35% too narrow, by our tests."], "caution": "Some of these results are doubtful; see the notes after them.", "structure": {"cell": {"a": 9.415, "b": 3.926, "c": 15.235}, "sites": [["Mg", "4c", 0.1612, 0.25, 0.0553], ["In", "4c", 0.4666, 0.25, 0.8248], ["Br", "4c", 0.0241, 0.25, 0.8982], ["Br", "4c", 0.1725, 0.25, 0.4977], ["Br", "4c", 0.2752, 0.25, 0.2108]], "relaxed_in": "r²SCAN+rVV10", "starting_structure": "a measured one from the Crystallography Open Database"}, "values": {"gap_slope_with_pressure_meV_per_GPa": null, "gap_slope_with_log_volume_eV": null, "least_direct_gap_slope_with_log_volume_eV": null, "hydrostatic_bulk_modulus_GPa": 20.8}, "ground_state": {"method": "r²SCAN+rVV10", "program": "dft", "energy_above_hull_meV_per_atom": 4, "band_gap_eV": 2.06, "magnetic_order": "none"}, "notes_on_the_results": {"notes": ["With 2% less and more volume (steps of 0.02 in ln V), and the shape and atoms relaxed, the pressure changes by +0.46 and −0.38 GPa, which is a bulk modulus of 20.8 GPa. Each 1% of volume changes a by 0.46%, b by 0.20% and c by 0.34%.", "The r²SCAN+rVV10 gap changes by −68 meV when squeezed and by +81 meV when stretched. Those make no single slope. The squeezed side alone gives a dE/d ln V of 3.38 eV and the stretched side 4.04, and neither counts as a result.", "The least direct gap changes by −43 meV when squeezed and by +54 meV when stretched. Those make no single slope. The squeezed side alone gives a dE/d ln V of 2.16 eV and the stretched side 2.68, and neither counts as a result."]}, "run_times": {"this_property": ["r²SCAN+rVV10 relaxation in a fixed cell, 8 runs (20 atoms, 72 k-points): from 11 s (1 step) to 29 s (5 steps) on 16 vCPUs (AMD EPYC), summing to 2.9 min.", "r²SCAN+rVV10 single point with band energies, 3 runs (20 atoms, 20 k-points): from 10 s (bands at 29 k-points) to 15 s (bands at 52 k-points) on 16 vCPUs (AMD EPYC), summing to 37 s.", "Together these used 56 vCPU-minutes."]}}